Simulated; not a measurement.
{"formula": "BaPd", "space_group": "Pnma", "property": "electric field gradients and quadrupole couplings", "method": {"name": "r²SCAN", "program": "our DFT code", "known_error": "In our tests on 74 crystals, 83 quadrupole couplings of various elements lay typically 10% from the measured ones, and within 25% four times in five, though small ones can be far off."}, "notes": ["The gradients are for atoms at rest. Vzz is the tensor's principal value of largest size. A coupling is the size of eQVzz/h, for the isotope's tabulated quadrupole moment Q (Stone, IAEA, INDC(NDS)-0833, 2021).", "The gradient at Pd is what is left of large parts that cancel. In our repeats of gradients over 0.3 × 10²¹ V/m² that passed our other checks, our DFT code's and VASP's sizes differed by over a quarter at 3 of 36 sites of Pd and 12 of 55 of Pt."], "caution": "Some of these results are doubtful; see the notes after them.", "values": {"sites": {"Ba": {"Vzz_1e21_V_per_m2": -7.91, "asymmetry": 0.45, "Vzz_axis": "towards a neighbouring Pd", "isotope": "137Ba", "quadrupole_coupling_size_MHz": 45.2, "highest_NQR_line_MHz": 23.3}, "Pd": {"Vzz_1e21_V_per_m2": 7.19, "asymmetry": 0.47, "isotope": "105Pd", "quadrupole_coupling_size_MHz": 115, "highest_NQR_line_MHz": 33.1}}}, "structure": {"cell": {"a": 8.356, "b": 4.68, "c": 6.252}, "sites": [["Ba", "4c", 0.1838, 0.25, 0.1303], ["Pd", "4c", 0.0354, 0.25, 0.6227]], "relaxed_in": "r²SCAN", "starting_structure": "a calculated one from the Alexandria database"}, "ground_state": {"method": "r²SCAN", "program": "our DFT code", "energy_above_hull_meV_per_atom": 23, "magnetic_order": "none"}, "notes_on_the_results": {"notes": ["At Pd, a coarser mesh of k-points may change the gradient by up to a quarter, or by 0.04 × 10²¹ V/m² where it is small.", "The remaining notes are on the crystal's structure and ground state.", "The crystal lies 23 meV per atom above another structure of this formula, one from the Materials Project in space group P6_3/mmc.", "Another structure of this formula, one from the Materials Project in space group Cmcm, lies 15 meV per atom below the crystal."]}, "run_times": {"this_property": ["Our DFT code, r²SCAN single point with electric field gradients, 2 runs (8 atoms): 20 s (768 k-points) and 33 s (1,638 k-points) on 16 vCPUs (Intel Xeon)."]}}